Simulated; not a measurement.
{"formula": "Cr3AsN", "space_group": "I4/mcm", "property": "vacancy", "of": {"defect": "Cr vacancy", "site": ["Cr", "8h", 0.1737, 0.6737, 0], "charge": 0}, "method": {"name": "r²SCAN supercell, relaxed in a fixed cell", "program": "dft", "known_error": "In 25 pure metals the vacancy's energy was 0.3 eV from the measured one on average and up to 1.1 eV off; no alloy or metallic compound was checked, and of magnetic compounds only two oxides, whose O vacancies were 0.3 and 0.9 eV too high."}, "notes": ["It is in a ferrimagnetic supercell of 60 atoms that repeats every 9.4 Å.", "An element's sites are numbered in the order in which the structure lists them.", "The remaining notes are on the crystal's structure and ground state.", "A real form can lie above another if it is made at high pressure or temperature. DFT can also misrank two forms, as r²SCAN puts rutile above anatase, and hcp Co above bcc.", "r²SCAN can give a metal moments that are too large, or that the real one lacks, and can choose the wrong order.", "r²SCAN's large moments on Cr made several metals' volumes over 5% too large in our tests.", "r²SCAN puts the magnetic metals Cr, Fe and Co too low in energy beside many of their compounds, so this crystal's energy above the hull may be too high."], "caution": "Some of these results are doubtful; see the notes after them.", "structure": {"cell": {"a": 5.357, "c": 8.293}, "sites": [["Cr", "4a", 0, 0, 0.25], ["Cr", "8h", 0.1737, 0.6737, 0], ["As", "4b", 0, 0.5, 0.25], ["N", "4c", 0, 0, 0]], "relaxed_in": "r²SCAN", "starting_structure": "a measured one from the Crystallography Open Database"}, "values": {"formation_energy_with_its_atom_put_in_its_element_eV": 0.51, "the_same_with_no_atom_moved_eV": 0.83, "element_as": "antiferromagnetic bcc Cr (space group Im-3m)", "change_of_net_moment_muB": 0.2}, "ground_state": {"method": "r²SCAN", "program": "dft", "energy_above_hull_meV_per_atom": 137, "magnetic_order": "ferrimagnetic", "kind_of_order_is_decided_in_this_method": false}, "notes_on_the_results": {"notes": ["Of the sites that DFT relaxed, the cheapest is Cr2.", "Relaxing moves the nearest atoms: 2 N by 0.12 Å outwards.", "A learned potential (PET-OMat) gave DFT its first guesses, and found no other low minimum by pushing the atoms around this vacancy. Also relaxed: Cr1, 0.24 eV higher (its largest move is N's 0.11 Å). That comparison is only on the relaxation's coarser k-points.", "The crystal lies above a mixture that has elemental Cr, so Cr's chemical potential in it may be above the element's, which would raise the energy by as much.", "The remaining notes are on the crystal's structure and ground state.", "Another structure of this formula, one built by analogy in space group Cmcm, lies 26 meV per atom below the crystal.", "The magnetic order is undecided, since the lowest states are too close to rank with confidence."]}, "run_times": {"this_property": ["The learned potential PET-OMat, relaxations of a supercell with a vacancy (59 atoms, 2 defect positions): 47 s on 16 vCPUs (AMD EPYC).", "r²SCAN relaxation in a fixed cell, 3 runs (3×3×3 k-mesh, spin-polarised): from 2.6 min (60 atoms, 4 steps) to 3.0 min (59 atoms, 5 steps) on 16 vCPUs (AMD EPYC), summing to 8.4 min.", "r²SCAN single point, 4 runs (spin-polarised): from 76 s (10 atoms, 1,260 k-points) to 7.3 min (59 atoms, 210 k-points) on 16 vCPUs (AMD EPYC), summing to 12 min.", "r²SCAN single point (10 atoms, 162 k-points, spin-polarised): 22 s on 4 vCPUs (AMD EPYC).", "Together these used 5.8 vCPU-hours.", "Its runs, timed or not, include those on the perfect crystal, but not any shared ones behind its element's energy."]}}